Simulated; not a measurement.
{"formula": "Th3MoN6", "space_group": "Cmc2_1", "property": "electric field gradients and quadrupole couplings", "method": {"name": "r²SCAN", "program": "dft", "known_error": "In our tests on 74 crystals, 83 quadrupole couplings of various elements lay typically 10% from the measured ones, and within 25% four times in five, though small ones can be far off."}, "notes": ["The gradients are for atoms at rest. Vzz is the tensor's principal value of largest size. A coupling is the size of eQVzz/h, for the isotope's tabulated quadrupole moment Q (Stone, IAEA, INDC(NDS)-0833, 2021). A site's number counts its element's sites in the structure's order.", "Spin–orbit coupling is left out, which can move the gradients at and beside Th. In our tests it moved some heavy elements' by next to nothing, and Bi's in Bi₂Se₃ by over half.", "We haven't compared a gradient at Th1 and Th2 with measurement, so the known error doesn't cover it.", "The remaining notes are on the crystal's structure and ground state.", "The gap in r²SCAN is typically 20 to 30% too narrow, by our tests."], "caution": "Some of these results are doubtful; see the notes after them.", "values": {"sites": {"Th1": {"Vzz_1e21_V_per_m2": -10.0, "asymmetry": 0.65, "isotope": "229Th", "quadrupole_coupling_size_MHz": 755, "highest_NQR_line_MHz": 212}, "Th2": {"Vzz_1e21_V_per_m2": -33.5, "asymmetry": 0.76, "isotope": "229Th", "quadrupole_coupling_size_MHz": 2521, "highest_NQR_line_MHz": 693}, "Mo": {"Vzz_1e21_V_per_m2": -13.8, "asymmetry": 0.19, "isotope": "95Mo", "quadrupole_coupling_size_MHz": 7.36, "highest_NQR_line_MHz": 2.19}, "N1": {"Vzz_1e21_V_per_m2": -0.56, "asymmetry": 0.29, "Vzz_axis": "along c (towards a neighbouring Mo)", "isotope": "14N", "quadrupole_coupling_size_MHz": 0.276, "highest_NQR_line_MHz": 0.227}, "N2": {"Vzz_1e21_V_per_m2": -1.79, "asymmetry": 0.13, "Vzz_axis": "towards a neighbouring Mo", "isotope": "14N", "quadrupole_coupling_size_MHz": 0.884, "highest_NQR_line_MHz": 0.691}, "N3": {"Vzz_1e21_V_per_m2": -1.45, "asymmetry": 0.38, "Vzz_axis": "at 39° to its shortest bond (to Mo)", "isotope": "14N", "quadrupole_coupling_size_MHz": 0.718, "highest_NQR_line_MHz": 0.607}, "N4": {"Vzz_1e21_V_per_m2": -1.11, "asymmetry": 0.85, "Vzz_axis": "at 39° to its shortest bond (to Th)", "isotope": "14N", "quadrupole_coupling_size_MHz": 0.547, "highest_NQR_line_MHz": 0.527}}}, "structure": {"cell": {"a": 9.407, "b": 11.935, "c": 5.736}, "sites": [["Th", "4a", 0, 0.1018, 0], ["Th", "8b", 0.2001, 0.3956, 0.0258], ["Mo", "4a", 0, 0.3054, 0.5679], ["N", "4a", 0, 0.2899, 0.239], ["N", "4a", 0, 0.4494, 0.6855], ["N", "8b", 0.1511, 0.2411, 0.7251], ["N", "8b", 0.1594, 0.008, 0.267]], "relaxed_in": "r²SCAN", "starting_structure": "a calculated one from the Open Quantum Materials Database"}, "ground_state": {"method": "r²SCAN", "program": "dft", "energy_above_hull_meV_per_atom": 0, "magnetic_order": "none"}, "notes_on_the_results": {"notes": ["By Löwdin's projections, N2's p orbital along the axis of Vzz holds 1.36 electrons, and the two across it 1.36 each on average; N3's p orbital along the axis of Vzz holds 1.36 electrons, and the two across it 1.36 each on average; N4's p orbital along the axis of Vzz holds 1.37 electrons, and the two across it 1.36 each on average. These counts move charge from anions to cations, so they compare only between sites with like neighbours, and to about 0.03 electron. In our tests an imbalance of under 0.2 electron followed the gradient poorly.", "Where the asymmetry is near 1, Vzz's sign and axis say little."]}, "run_times": {"this_property": ["r²SCAN single point with electric field gradients (20 atoms, 120 k-points): 24 s on 4 vCPUs (Intel Xeon).", "r²SCAN single point (20 atoms, 120 k-points): 35 s on 4 vCPUs (Intel Xeon).", "Together these used 3.9 vCPU-minutes."]}}